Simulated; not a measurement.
{"formula": "RbTl2SnBr5", "space_group": "Cmcm", "property": "electric field gradients and quadrupole couplings", "method": {"name": "r²SCAN+rVV10", "program": "dft", "known_error": "In our tests on 74 crystals, 83 quadrupole couplings of various elements lay typically 10% from the measured ones, and within 25% four times in five, though small ones can be far off."}, "notes": ["The gradients are for atoms at rest. Vzz is the tensor's principal value of largest size. A coupling is the size of eQVzz/h, for the isotope's tabulated quadrupole moment Q (Stone, IAEA, INDC(NDS)-0833, 2021). A site's number counts its element's sites in the structure's order.", "Spin–orbit coupling is left out, which can move the gradients at and beside Tl and Sn. In our tests it moved some heavy elements' by next to nothing, and Bi's in Bi₂Se₃ by over half.", "We haven't compared a gradient at Tl with measurement, so the known error doesn't cover it.", "The remaining notes are on the crystal's structure and ground state.", "Without spin–orbit coupling, the gap in r²SCAN+rVV10 of a halide of Tl or Pb is typically about 10% too narrow.", "With spin–orbit coupling a gap in r²SCAN+rVV10 is usually too narrow, so it needn't be nearer the real one than the gap without."], "caution": "Some of these results are doubtful; see the notes after them.", "structure": {"cell": {"a": 5.629, "b": 15.513, "c": 14.547}, "sites": [["Rb", "4c", 0, 0.2371, 0.25], ["Tl", "8f", 0, 0.3823, 0.0043], ["Sn", "4c", 0, 0.9458, 0.25], ["Br", "4c", 0, 0.4597, 0.25], ["Br", "8f", 0, 0.067, 0.1092], ["Br", "8f", 0, 0.215, 0.6057]], "relaxed_in": "r²SCAN+rVV10", "starting_structure": "a calculated one from the Alexandria database"}, "values": {"sites": {"Rb": {"Vzz_1e21_V_per_m2": -1.59, "asymmetry": 0.33, "isotope": "87Rb", "quadrupole_coupling_size_MHz": 5.12, "highest_NQR_line_MHz": 2.61}, "Tl": {"Vzz_1e21_V_per_m2": -10.9, "asymmetry": 0.9}, "Sn": {"Vzz_1e21_V_per_m2": 3.14, "asymmetry": 0.37}, "Br1": {"Vzz_1e21_V_per_m2": 21.9, "asymmetry": 0.09, "Vzz_axis": "along a (towards a neighbouring Sn)", "isotope": "79Br", "quadrupole_coupling_size_MHz": 163, "highest_NQR_line_MHz": 81.7}, "Br2": {"Vzz_1e21_V_per_m2": 17.5, "asymmetry": 0.49, "Vzz_axis": "towards a neighbouring Sn", "isotope": "79Br", "quadrupole_coupling_size_MHz": 131, "highest_NQR_line_MHz": 67.8}, "Br3": {"Vzz_1e21_V_per_m2": 9.9, "asymmetry": 0.8, "Vzz_axis": "along its bonds to Sn and Tl", "isotope": "79Br", "quadrupole_coupling_size_MHz": 73.9, "highest_NQR_line_MHz": 40.7}}}, "ground_state": {"method": "r²SCAN+rVV10", "program": "dft", "energy_above_hull_meV_per_atom": 57, "magnetic_order": "none"}, "notes_on_the_results": {"notes": ["By Löwdin's projections, Br1's p orbital along the axis of Vzz holds 1.62 electrons, and the two across it 1.89 each on average; Br2's p orbital along the axis of Vzz holds 1.67 electrons, and the two across it 1.87 each on average; Br3's p orbital along the axis of Vzz holds 1.73 electrons, and the two across it 1.87 each on average. These counts move charge from anions to cations, so they compare only between sites with like neighbours, and to about 0.03 electron. In our tests such counts followed large changes of a gradient, but not always those of about 10%.", "Where the asymmetry is near 1, Vzz's sign and axis say little.", "The remaining notes are on the crystal's structure and ground state.", "The crystal's relaxation began in space group Cmc2_1 with 18 atoms in the primitive cell, and ended within 0.03 Å of the higher symmetry of space group Cmcm."]}, "run_times": {"this_property": ["r²SCAN+rVV10 single point with electric field gradients (18 atoms, 80 k-points): 20 s on 16 vCPUs (Intel Xeon).", "r²SCAN+rVV10 single point (18 atoms, 80 k-points): 44 s on 16 vCPUs (Intel Xeon).", "Together these used 17 vCPU-minutes."]}}